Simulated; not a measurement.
{"series": "added HCl, on Si(100)-(2×1), with one H on each dimer atom", "what_changes": "the coverage", "about": "These values are gathered from the members' own records, and the series may have further members that aren't given here. A pair of members is compared in the methods that have both. The methods disagree on it if two put it in opposite orders, each by more than any stated margin, and it's otherwise too close to tell if one is within that margin. Signs are counted likewise. A percentage is null where the mean size is within the margin. Agreement between methods doesn't show that they're right.", "quantities": [{"quantity": "the mean energy of HCl(g) → HCl(surface, split or whole), in eV", "methods_and_checks": ["r²SCAN+rVV10, on the lowest structures that a search on learned potentials and DFT's relaxations found. A mean or a change counts from the starting surface. RPBE, rev-vdW-DF2 and HSE06 are single points on the r²SCAN+rVV10 structures and lattice, and of those only rev-vdW-DF2 has dispersion. The cell keeps the untreated lattice, so a modified layer can be strained. Energies have no zero-point, thermal or spin–orbit terms, and none is a barrier. Against measurements, r²SCAN+rVV10 overbound atoms on metals by a mean 12% of their bonds (28% for halogens), where RPBE erred by 5%, and its shifts of levels were off by 38%. Both missed our marks. No binding energy was checked on a semiconductor."], "members": [{"member": "0.8 per nm², or 1/8 for each (1×1) cell of the unreconstructed face", "note": "Back bonds broken in the cell: 1. Added atoms that lie beneath a neighbour: 0. Still whole: 0 of the 1 HCl.", "r²SCAN+rVV10": -1.05, "RPBE": -0.56, "rev-vdW-DF2": -1.02, "HSE06": -0.77}, {"member": "1.7 per nm², or 1/4 for each (1×1) cell of the unreconstructed face", "note": "Back bonds broken in the cell: 2. Added atoms that lie beneath a neighbour: 0. Still whole: 0 of the 2 HCl.", "r²SCAN+rVV10": -1.07, "RPBE": -0.53, "rev-vdW-DF2": -1.02, "HSE06": -0.77}, {"member": "2.5 per nm², or 3/8 for each (1×1) cell of the unreconstructed face", "note": "Back bonds broken in the cell: 4. Added atoms that lie beneath a neighbour: 0. Atoms other than H, N, O, S and halogens that lie over 1.2 Å from the starting places that they best match: 1 Si (up to 5.0 Å; 1 lifted by over 1.5 Å, and at most 2.1). Still whole: 0 of the 3 HCl. New bonds among the surface's own atoms: 1 Si–Si.", "r²SCAN+rVV10": -1.0, "RPBE": -0.54, "rev-vdW-DF2": -0.93, "HSE06": -0.75}, {"member": "3.4 per nm², or 1/2 for each (1×1) cell of the unreconstructed face", "note": "Back bonds broken in the cell: 4. Added atoms that lie beneath a neighbour: 0. Atoms other than H, N, O, S and halogens that lie over 1.2 Å from the starting places that they best match: 1 Si (up to 4.2 Å; 1 lifted by over 1.5 Å, and at most 2.3). Still whole: 0 of the 4 HCl.", "r²SCAN+rVV10": -0.96, "RPBE": -0.46, "rev-vdW-DF2": -0.89, "HSE06": -0.7}, {"member": "5.1 per nm², or 3/4 for each (1×1) cell of the unreconstructed face", "note": "Back bonds broken in the cell: 7. Added atoms that lie beneath a neighbour: 0. Atoms other than H, N, O, S and halogens that lie over 1.2 Å from the starting places that they best match: 3 Si (up to 3.6 Å; 2 lifted by over 1.5 Å, and at most 2.3). Still whole: 0 of the 6 HCl. New bonds among the surface's own atoms: 1 Si–Si.", "r²SCAN+rVV10": -0.96, "RPBE": -0.52, "rev-vdW-DF2": -0.89, "HSE06": -0.72}], "agreement": {"margin": 0.03, "all methods": {"on_each_member's_sign": {"agree": 5, "disagree": 0}, "on_each_pair's_order": {"agree": 4, "disagree": 0, "too_close_to_tell": 6}}, "RPBE against r²SCAN+rVV10": {"on_each_member's_sign": {"agree": 5, "disagree": 0}, "on_each_pair's_order": {"agree": 4, "disagree": 0, "too_close_to_tell": 6}, "mean_difference": 0.486, "mean_absolute_difference_as_percent_of_the_mean_size": 48.2, "mean_absolute_difference_in_changes_between_members_as_percent_of_their_mean_size": 77.4}, "rev-vdW-DF2 against r²SCAN+rVV10": {"on_each_member's_sign": {"agree": 5, "disagree": 0}, "on_each_pair's_order": {"agree": 8, "disagree": 0, "too_close_to_tell": 2}, "mean_difference": 0.058, "mean_absolute_difference_as_percent_of_the_mean_size": 5.8, "mean_absolute_difference_in_changes_between_members_as_percent_of_their_mean_size": 32.3}, "HSE06 against r²SCAN+rVV10": {"on_each_member's_sign": {"agree": 5, "disagree": 0}, "on_each_pair's_order": {"agree": 5, "disagree": 0, "too_close_to_tell": 5}, "mean_difference": 0.266, "mean_absolute_difference_as_percent_of_the_mean_size": 26.4, "mean_absolute_difference_in_changes_between_members_as_percent_of_their_mean_size": 48.4}}}, {"quantity": "the rise of the vacuum level over the slab's inside, in eV", "methods_and_checks": ["r²SCAN+rVV10, on the lowest structures that a search on learned potentials and DFT's relaxations found. A mean or a change counts from the starting surface. RPBE, rev-vdW-DF2 and HSE06 are single points on the r²SCAN+rVV10 structures and lattice, and of those only rev-vdW-DF2 has dispersion. The cell keeps the untreated lattice, so a modified layer can be strained. Energies have no zero-point, thermal or spin–orbit terms, and none is a barrier. Against measurements, r²SCAN+rVV10 overbound atoms on metals by a mean 12% of their bonds (28% for halogens), where RPBE erred by 5%, and its shifts of levels were off by 38%. Both missed our marks. No binding energy was checked on a semiconductor. A rebuilt layer's shift of levels depends on the structure that its search ended in, which all the methods share. In 76 such layers a second search moved it by a mean 22% (0.24 eV) in r²SCAN+rVV10, and by up to 2 eV, with a change of sign. It moved 78 plain overlayers' shifts by a mean 4%, and seven of those by 0.05 to 0.5 eV."], "members": [{"member": "0.8 per nm², or 1/8 for each (1×1) cell of the unreconstructed face", "r²SCAN+rVV10": 0.21, "RPBE": 0.2, "rev-vdW-DF2": 0.2, "HSE06": 0.22}, {"member": "1.7 per nm², or 1/4 for each (1×1) cell of the unreconstructed face", "r²SCAN+rVV10": 0.38, "RPBE": 0.36, "rev-vdW-DF2": 0.36, "HSE06": 0.41}, {"member": "2.5 per nm², or 3/8 for each (1×1) cell of the unreconstructed face", "r²SCAN+rVV10": 0.38, "RPBE": 0.36, "rev-vdW-DF2": 0.36, "HSE06": 0.4}, {"member": "3.4 per nm², or 1/2 for each (1×1) cell of the unreconstructed face", "r²SCAN+rVV10": 0.5, "RPBE": 0.49, "rev-vdW-DF2": 0.49, "HSE06": 0.54}, {"member": "5.1 per nm², or 3/4 for each (1×1) cell of the unreconstructed face", "r²SCAN+rVV10": 0.56, "RPBE": 0.55, "rev-vdW-DF2": 0.55, "HSE06": 0.61}], "agreement": {"margin": 0.03, "all methods": {"on_each_member's_sign": {"agree": 5, "disagree": 0}, "on_each_pair's_order": {"agree": 9, "disagree": 0, "too_close_to_tell": 1}}, "RPBE against r²SCAN+rVV10": {"on_each_member's_sign": {"agree": 5, "disagree": 0}, "on_each_pair's_order": {"agree": 9, "disagree": 0, "too_close_to_tell": 1}, "mean_difference": -0.014, "mean_absolute_difference_as_percent_of_the_mean_size": 3.4, "mean_absolute_difference_in_changes_between_members_as_percent_of_their_mean_size": 3.7}, "rev-vdW-DF2 against r²SCAN+rVV10": {"on_each_member's_sign": {"agree": 5, "disagree": 0}, "on_each_pair's_order": {"agree": 9, "disagree": 0, "too_close_to_tell": 1}, "mean_difference": -0.014, "mean_absolute_difference_as_percent_of_the_mean_size": 3.4, "mean_absolute_difference_in_changes_between_members_as_percent_of_their_mean_size": 3.7}, "HSE06 against r²SCAN+rVV10": {"on_each_member's_sign": {"agree": 5, "disagree": 0}, "on_each_pair's_order": {"agree": 9, "disagree": 0, "too_close_to_tell": 1}, "mean_difference": 0.03, "mean_absolute_difference_as_percent_of_the_mean_size": 7.4, "mean_absolute_difference_in_changes_between_members_as_percent_of_their_mean_size": 12.2}}}, {"quantity": "the energy to take off SiH₂(g), in eV", "methods_and_checks": ["r²SCAN+rVV10. Each value is one local removal from the lowest structure that a search found, with ligands from within 5 Å. What stays behind was only relaxed, so a value is an upper bound, and can jump by several eV between members with the atom that was within reach and how well its hole heals. All the methods share those structures, so their agreement doesn't make such a jump a trend in etching. None has been checked against a measurement. RPBE, rev-vdW-DF2 and HSE06 are single points on the r²SCAN+rVV10 structures and lattice, and of those only rev-vdW-DF2 has dispersion. The cell keeps the untreated lattice, so a modified layer can be strained. Energies have no zero-point, thermal or spin–orbit terms, and none is a barrier."], "members": [{"member": "0.8 per nm², or 1/8 for each (1×1) cell of the unreconstructed face", "note": "Bonds cut: 2 Si–Si. It had 2 of its 2 ligands already.", "r²SCAN+rVV10": 4.85, "RPBE": 3.82, "rev-vdW-DF2": 4.36, "HSE06": 4.62}, {"member": "1.7 per nm², or 1/4 for each (1×1) cell of the unreconstructed face", "note": "Bonds cut: 2 Si–Si. It had 2 of its 2 ligands already.", "r²SCAN+rVV10": 4.83, "RPBE": 3.78, "rev-vdW-DF2": 4.34, "HSE06": 4.57}], "agreement": {"margin": 0.03, "all methods": {"on_each_member's_sign": {"agree": 2, "disagree": 0}, "on_each_pair's_order": {"agree": 0, "disagree": 0, "too_close_to_tell": 1}}, "RPBE against r²SCAN+rVV10": {"on_each_member's_sign": {"agree": 2, "disagree": 0}, "on_each_pair's_order": {"agree": 0, "disagree": 0, "too_close_to_tell": 1}, "mean_difference": -1.04, "mean_absolute_difference_as_percent_of_the_mean_size": 21.5, "mean_absolute_difference_in_changes_between_members_as_percent_of_their_mean_size": null}, "rev-vdW-DF2 against r²SCAN+rVV10": {"on_each_member's_sign": {"agree": 2, "disagree": 0}, "on_each_pair's_order": {"agree": 0, "disagree": 0, "too_close_to_tell": 1}, "mean_difference": -0.49, "mean_absolute_difference_as_percent_of_the_mean_size": 10.1, "mean_absolute_difference_in_changes_between_members_as_percent_of_their_mean_size": null}, "HSE06 against r²SCAN+rVV10": {"on_each_member's_sign": {"agree": 2, "disagree": 0}, "on_each_pair's_order": {"agree": 0, "disagree": 0, "too_close_to_tell": 1}, "mean_difference": -0.245, "mean_absolute_difference_as_percent_of_the_mean_size": 5.1, "mean_absolute_difference_in_changes_between_members_as_percent_of_their_mean_size": null}}}, {"quantity": "the energy to take off SiCl₂(g), in eV", "methods_and_checks": ["r²SCAN+rVV10. Each value is one local removal from the lowest structure that a search found, with ligands from within 5 Å. What stays behind was only relaxed, so a value is an upper bound, and can jump by several eV between members with the atom that was within reach and how well its hole heals. All the methods share those structures, so their agreement doesn't make such a jump a trend in etching. None has been checked against a measurement. RPBE, rev-vdW-DF2 and HSE06 are single points on the r²SCAN+rVV10 structures and lattice, and of those only rev-vdW-DF2 has dispersion. The cell keeps the untreated lattice, so a modified layer can be strained. Energies have no zero-point, thermal or spin–orbit terms, and none is a barrier."], "members": [{"member": "1.7 per nm², or 1/4 for each (1×1) cell of the unreconstructed face", "note": "Bonds cut: 3 Si–Si and 1 Si–Cl. It had 1 of its 2 ligands, and took 1 from other atoms. With the rest in its lowest known form it would be 3.72 eV in r²SCAN+rVV10.", "r²SCAN+rVV10": 5.25, "RPBE": 3.85, "rev-vdW-DF2": 4.58, "HSE06": 4.91}, {"member": "2.5 per nm², or 3/8 for each (1×1) cell of the unreconstructed face", "note": "Bonds cut: 1 Si–Si and 1 Si–H. It had 2 of its 2 ligands already.", "r²SCAN+rVV10": 2.09, "RPBE": 1.24, "rev-vdW-DF2": 1.8, "HSE06": 1.65}, {"member": "3.4 per nm², or 1/2 for each (1×1) cell of the unreconstructed face", "note": "Bonds cut: 1 Si–Cl and 1 Si–Si. It had 2 of its 2 ligands already.", "r²SCAN+rVV10": 2.11, "RPBE": 1.2, "rev-vdW-DF2": 1.78, "HSE06": 1.67}, {"member": "5.1 per nm², or 3/4 for each (1×1) cell of the unreconstructed face", "note": "Bonds cut: 1 Si–Si and 1 Si–Cl. It had 2 of its 2 ligands already.", "r²SCAN+rVV10": 1.97, "RPBE": 1.09, "rev-vdW-DF2": 1.67, "HSE06": 1.52}], "agreement": {"margin": 0.03, "all methods": {"on_each_member's_sign": {"agree": 4, "disagree": 0}, "on_each_pair's_order": {"agree": 5, "disagree": 0, "too_close_to_tell": 1}}, "RPBE against r²SCAN+rVV10": {"on_each_member's_sign": {"agree": 4, "disagree": 0}, "on_each_pair's_order": {"agree": 5, "disagree": 0, "too_close_to_tell": 1}, "mean_difference": -1.01, "mean_absolute_difference_as_percent_of_the_mean_size": 35.4, "mean_absolute_difference_in_changes_between_members_as_percent_of_their_mean_size": 17.0}, "rev-vdW-DF2 against r²SCAN+rVV10": {"on_each_member's_sign": {"agree": 4, "disagree": 0}, "on_each_pair's_order": {"agree": 5, "disagree": 0, "too_close_to_tell": 1}, "mean_difference": -0.397, "mean_absolute_difference_as_percent_of_the_mean_size": 13.9, "mean_absolute_difference_in_changes_between_members_as_percent_of_their_mean_size": 11.9}, "HSE06 against r²SCAN+rVV10": {"on_each_member's_sign": {"agree": 4, "disagree": 0}, "on_each_pair's_order": {"agree": 5, "disagree": 0, "too_close_to_tell": 1}, "mean_difference": -0.417, "mean_absolute_difference_as_percent_of_the_mean_size": 14.6, "mean_absolute_difference_in_changes_between_members_as_percent_of_their_mean_size": 3.3}}}, {"quantity": "the energy to take off SiCl₃(g), in eV", "methods_and_checks": ["r²SCAN+rVV10. Each value is one local removal from the lowest structure that a search found, with ligands from within 5 Å. What stays behind was only relaxed, so a value is an upper bound, and can jump by several eV between members with the atom that was within reach and how well its hole heals. All the methods share those structures, so their agreement doesn't make such a jump a trend in etching. None has been checked against a measurement. RPBE, rev-vdW-DF2 and HSE06 are single points on the r²SCAN+rVV10 structures and lattice, and of those only rev-vdW-DF2 has dispersion. The cell keeps the untreated lattice, so a modified layer can be strained. Energies have no zero-point, thermal or spin–orbit terms, and none is a barrier."], "members": [{"member": "3.4 per nm², or 1/2 for each (1×1) cell of the unreconstructed face", "note": "Bonds cut: 1 Si–Si. It had 3 of its 3 ligands already.", "r²SCAN+rVV10": 2.96, "RPBE": 2.1, "rev-vdW-DF2": 2.98, "HSE06": 2.63}, {"member": "5.1 per nm², or 3/4 for each (1×1) cell of the unreconstructed face", "note": "Bonds cut: 1 Si–Si. It had 3 of its 3 ligands already.", "r²SCAN+rVV10": 3.1, "RPBE": 2.26, "rev-vdW-DF2": 3.14, "HSE06": 2.73}], "agreement": {"margin": 0.03, "all methods": {"on_each_member's_sign": {"agree": 2, "disagree": 0}, "on_each_pair's_order": {"agree": 1, "disagree": 0}}, "RPBE against r²SCAN+rVV10": {"on_each_member's_sign": {"agree": 2, "disagree": 0}, "on_each_pair's_order": {"agree": 1, "disagree": 0}, "mean_difference": -0.85, "mean_absolute_difference_as_percent_of_the_mean_size": 28.1, "mean_absolute_difference_in_changes_between_members_as_percent_of_their_mean_size": 14.3}, "rev-vdW-DF2 against r²SCAN+rVV10": {"on_each_member's_sign": {"agree": 2, "disagree": 0}, "on_each_pair's_order": {"agree": 1, "disagree": 0}, "mean_difference": 0.03, "mean_absolute_difference_as_percent_of_the_mean_size": 1.0, "mean_absolute_difference_in_changes_between_members_as_percent_of_their_mean_size": 14.3}, "HSE06 against r²SCAN+rVV10": {"on_each_member's_sign": {"agree": 2, "disagree": 0}, "on_each_pair's_order": {"agree": 1, "disagree": 0}, "mean_difference": -0.35, "mean_absolute_difference_as_percent_of_the_mean_size": 11.6, "mean_absolute_difference_in_changes_between_members_as_percent_of_their_mean_size": 28.6}}}]}